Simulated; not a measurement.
{"step": "RuCl4* → RuCl3* + Cl*", "covered_by": "C2H5*, 5 in the cell, or 4.7 a nm²", "face": "RuAl(100)", "about": "Part of a network of reactions for the thermal atomic layer deposition of RuAl on itself. The slab was cut from the crystal at rev-vdW-DF2's lattice (a = 2.993 Å), and is 8.8 Å thick, with its lowest 57% of atoms held and Al outermost. In rev-vdW-DF2 it had the lowest surface energy of 8 endings of 5 low-index faces that aren't polar, each in its smallest cell, at chemical potentials midway between those of the film's equilibria with its two neighbouring solids. In rev-vdW-DF2's tests of this slab with Cl, CO and an adatom, a finer k-mesh than the energies' moved an energy of adsorption by up to 0.02 eV (0.9%), a wider cell (where the site was the same) by 0.02 eV (0.9%), and more held layers by 0.02 eV (1.2%), where the percentages are of those energies' mean size.", "method": "Plane-wave PAW DFT in our DFT code. rev-vdW-DF2 made the structures and vibrations, from starts that learned potentials proposed, and r²SCAN+rVV10, optB88-vdW and RPBE are single points on those structures. optB88-vdW is close kin to rev-vdW-DF2, so their agreement shows little. RPBE has no dispersion, so it binds large fragments too weakly, to the slab and to each other. A star marks what is adsorbed. Energies are electronic, with no zero-point energy unless they say so. PET-MAD ran with D3 dispersion. The slab is Al48Ru36, with its lowest 48 atoms held, in a cell of 1.07 nm² by 27.5 Å, with a dipole correction. Its k-mesh is 2×2 shifted for structures and 3×3 for energies, which are extrapolated from a Gaussian smearing of 0.2 eV. Each energy had a search for lower electronic states. rev-vdW-DF2's also tested for a magnet, and the other methods have spin only where it found one. In a bond or a structure the slab's atoms are marked (s) and the layer's (l), and z is from the slab's highest atom under the layer alone. Atoms count as bonded within 1.22 times the sum of their covalent radii plus 0.1 Å, and hollows of different stacking aren't told apart. Wavenumbers are with the slab held still, so by the reduced mass the stretch of a bond to one of its atoms is too low, by up to about half where that atom is much the lighter. The layer is held still too, so the stretch of a heavy atom's bond to one of its light atoms can be several times too low. The layer's copies are spectators, and whatever the equation names is added to them. Every structure has that same count, which stay whole on the slab but are arranged anew, and its energy is taken against the layer alone, as its own search arranged it, which needn't be the lowest way. What is added can squeeze the spectators into the rest of a small cell, which can cost more than on a wide face at this coverage. Only a metal atom that is added, bare or in a complex, may bond to spectators, and not if one of its ligands is their like. Any other bond to one counts as another species, and so as another step. Whether such a layer would form, or last at a process's temperature, isn't tested here. Each reactant and product is at its lowest found, in a cell of its own with the whole layer. But RuCl4* was sought by landing the free molecule, so a lower form may lie behind a barrier. A path may pass through such a form, and the values still count from the given one.", "the_layer_alone_in_rev-vdW-DF2": {"copies_by_their_bonds": {"C to 1 Al": 5}}, "search": "The learned potential PET-MAD began 18 scans and 40 guesses with the bonds half made, tried tops in 112 further arrangements of the spectators, and refined the lowest. DFT tried 3 of its lowest paths, and a lower one may exist. Moves between sites, of the spectators too, are taken to be faster than the step.", "known_errors": ["Against 15 barriers of small molecules on Ru, Rh, Ir and NiAl, derived from measurements (three are those of functionals that match molecular beams, one of them RPBE), the mean absolute error was 0.41 eV (46% of the mean size) in rev-vdW-DF2, 0.50 (55%) in r²SCAN+rVV10, 0.35 (39%) in optB88-vdW and 0.16 (18%) in RPBE. On average rev-vdW-DF2 put the 7 from the gas 0.56 eV (77%) too low, the 5 splittings on the surface 0.29 eV (31%) too low and the 3 recombinations 0.28 eV (22%) too high. In rev-vdW-DF2, 29 differences between them of over 0.2 eV (0.87 on average) were 58% off, and 86% had the right sign. So rev-vdW-DF2 missed our pass mark (0.2 eV and 25%, with differences under 50% off and 85% right in sign). RPBE met it. Trends between faces are barely tested. No measured case had a halogen, a precursor or a large ligand, or was on Mo or a silicide.", "In all 26 whole reactions that were checked against tabulated enthalpies (of metal halides, carbonyls and RuO₄), all four methods put the way from the gaseous precursor to the film too far uphill, by a mean 1.6 to 1.9 eV a molecule (47% to 57% of the mean size). Their spread doesn't show this error, and how it's shared among the steps is unknown.", "That check is of clean faces. Among spectators only two values were checked, water's binding among O on Ru and CO's barrier to burning among O on Rh (with 0.44 of a layer, against the measured 0.5), and the mean absolute error was 0.18 eV (20% of the mean size) in rev-vdW-DF2, 0.33 (37%) in r²SCAN+rVV10, 0.18 (21%) in optB88-vdW and 0.27 (30%) in RPBE. These are too few for a pass.", "A lower arrangement may exist. A fragment that is no step's reactant has seldom had such a start.", "Of 161 random states and tops on covered faces, a search twice as long from another seed found one lower by over 0.1 eV for 29 (18%), by 1.12 eV at most, and only a higher one for 25. It found one for 1 of the 2 that had none.", "In 14 random cases with no spin in the narrower cells, VASP's r²SCAN+rVV10 gave the saddles' heights over their two ends within 0.008 eV of this program's on average (1.0% of their mean size), and 0.04 eV at worst."], "outcome": "The top is a saddle that was converged on DFT's forces, with a negative curvature along its mode. DFT relaxations from its two sides gave the structures before and after it. Those could stop at 0.05 eV/Å, so either may be a shelf and no true minimum.", "top_above_the_reactants_eV": {"covered": {"rev-vdW-DF2": 0.55, "r²SCAN+rVV10": 0.75, "optB88-vdW": 0.48, "RPBE": 0.21, "range": "0.54 eV, 109% of their mean size (0.27 eV without RPBE)"}, "clean": {"rev-vdW-DF2": 0.53, "r²SCAN+rVV10": 0.57, "optB88-vdW": 0.47, "RPBE": 0.47}}, "top_above_the_free_molecule_eV": {"covered": {"rev-vdW-DF2": -3.73, "r²SCAN+rVV10": -3.8, "optB88-vdW": -3.88, "RPBE": -1.53, "range": "2.35 eV, 73% of their mean size (0.15 eV without RPBE)", "signs": "agree"}, "clean": {"rev-vdW-DF2": -6.31, "r²SCAN+rVV10": -6.47, "optB88-vdW": -6.47, "RPBE": -5.03}}, "rise_of_the_top_from_the_clean_face_eV": {"rev-vdW-DF2": 2.58, "r²SCAN+rVV10": 2.67, "optB88-vdW": 2.59, "RPBE": 3.5, "range": "0.92 eV, 32% of their mean size (0.09 eV without RPBE)", "signs": "agree"}, "entrance": "PET-MAD pressed the molecule through the layer onto the slab and lifted it off in several ways, and DFT relaxed only the highest point of the lowest one or two, with the height of its centre held and springs that keep its bonds from stretching far, which can raise it. A point whose layer then moved by over 0.8 Å is passed over, so the easiest way in may be lower. It lay 5.8 Å from the slab, and at -0.36 eV against the free molecule in rev-vdW-DF2. So no clear barrier over the gas was seen, but the potential may hide one further in. The layer moved by up to 0.5 Å in that relaxation, so a point further in may lie higher.", "rates": {"about": "By transition-state theory, at kT/h over the highest in free energy of the top and the two sides, with no tunnelling, diffusion or count of equivalent paths. Where two fragments meet, a constant is per site, and is to be multiplied by both coverages. The adsorbate's atoms vibrate harmonically on a rigid slab, with imaginary modes and those under 50 cm⁻¹ raised to that, which understates the entropy of what is loosely bound. They leave out the layer's own vibrations and the entropy of its arrangements. The products apart have no energy here, so no rise to them is counted.", "°C": [200, 300, 400], "forward": {"rev-vdW-DF2_zero_point_change_to_the_top_eV": -0.03, "rev-vdW-DF2_prefactor_over_the_top_at_300_°C_per_s": "2.3e+13", "log10_rate_constant_per_s": {"rev-vdW-DF2": [7.7, 8.8, 9.5], "r²SCAN+rVV10": [5.6, 7.0, 8.0], "optB88-vdW": [8.5, 9.4, 10.0], "RPBE": [11.4, 11.8, 12.0], "range": [5.8, 4.8, 4.0], "range_without_RPBE": [2.9, 2.4, 2.0]}}, "from_the_gas": {"about": "Of an ideal gas that is trapped at every collision, and then either leaves or takes this step, on 15 sites a nm². It assumes a free way to where the path begins, which may be a ready hole in the layer, so the real chance may be orders of magnitude lower.", "collisions_per_site_and_s_at_10_Pa": [5200.0, 4700.0, 4300.0], "log10_chance_per_collision_if_the_way_in_is_free": {"rev-vdW-DF2": [0.0, 0.0, 0.0], "r²SCAN+rVV10": [0.0, 0.0, 0.0], "optB88-vdW": [0.0, 0.0, 0.0], "RPBE": [0.0, 0.0, 0.0], "range": [0.0, 0.0, 0.0], "range_without_RPBE": [0.0, 0.0, 0.0]}}}, "in_rev-vdW-DF2": {"apart": {"RuCl4*": "Ru to 4 Al; Cl to 1 Al (×4)"}, "along_the_path": {"before": {"eV_against_the_top_on_the_structures_mesh": -0.11, "parting_Ru1–Cl2_Å": 2.46, "bonded": "Ru to 4 Al; Cl to 1 Al (×3)"}, "top": {"eV_against_the_top_on_the_structures_mesh": 0.0, "parting_Ru1–Cl2_Å": 3.11, "bonded": "Ru to 4 Al and 1 Ru; Cl to 1 Al (×3)"}, "after": {"eV_against_the_top_on_the_structures_mesh": -0.12, "parting_Ru1–Cl2_Å": 3.63, "bonded": "Ru to 4 Al and 1 Ru; Cl to 2 Al; Cl to 1 Al (×2)"}}, "at_the_top": {"bonds_to_the_slab_Å": {"Ru1–Al(s)": [2.44, 2.65, 2.79, 2.85], "Ru1–Ru(s)": [3.09], "Cl2–Al(s)": [2.24], "Cl3–Al(s)": [2.23], "Cl4–Al(s)": [2.25]}, "own_bonds_Å": {"Ru1–Cl3": 2.38, "Ru1–Cl4": 2.38, "Ru1–Cl5": 2.31}, "bader_charge_e": -2.89, "bader_charges_e": {"Ru1": -0.31, "Cl2": -0.77, "Cl3": -0.68, "Cl4": -0.67, "Cl5": -0.46}, "work_function_eV": {"the_layer_alone": 4.18, "with_it": 5.55}, "moment_of_the_cell_μB": 0.49, "wavenumbers_cm-1": "9i 58 72 97 107 122 137 152 162 234 254 265 288 323 326", "to_the_nearest_spectators_Å": ["Cl3–H(l) 2.46", "Cl4–H(l) 2.62", "Cl2–H(l) 2.69"], "structure_Å": "Ru1 0.00 0.00 1.50; Cl2 -3.09 -0.04 1.92; Cl3 -0.34 -2.31 1.96; Cl4 -0.18 2.33 1.97; Cl5 0.91 -0.05 3.63; Ru(s) -0.25 -0.16 -1.58; Al(s) 0.19 -2.21 -0.19; Al(s) -0.60 1.94 -0.21; Al(s) 1.81 0.21 -0.12; Al(s) -2.29 -0.50 -0.12; H(l) 1.92 -3.19 2.30; H(l) 2.21 3.39 2.00; H(l) -5.06 -1.06 3.44"}}, "notes": ["Each method takes the free molecule at its own lowest spin, with 0 unpaired electrons in rev-vdW-DF2, but 4 in r²SCAN+rVV10. On the surface they all began from rev-vdW-DF2's spin, so one that favours another may bind it too weakly, by up to several tenths of an eV."], "run_times": ["a search for a fragment's layers with the learned potential PET-MAD (168 atoms): 5,379 s on 16 vCPUs (AMD EPYC).", "anneals by molecular dynamics, and relaxations with a learned potential, and not DFT (119 atoms): 112 s on one shared H100.", "relaxations with a learned potential, and not DFT (119 atoms): 1 s on one shared H100.", "rev-vdW-DF2 relaxation of a slab in our DFT code, 5 runs (119 atoms): 69 to 205 s each on 16 vCPUs (AMD EPYC, Intel Xeon).", "rev-vdW-DF2 single point on a slab in our DFT code, with a search for lower electronic states, 2 runs (119 atoms): 23 to 422 s each on 16 vCPUs (AMD EPYC).", "a search for a fragment's poses with the learned potential PET-MAD (89 atoms): 289 s on 16 vCPUs (AMD EPYC).", "a search for a step's saddles with the learned potential PET-MAD, 2 runs (89 to 124 atoms): 958 to 2,306 s each on 16 vCPUs (AMD EPYC).", "a search for a fragment's poses among spectators with the learned potential PET-MAD (124 atoms): 1,611 s on 16 vCPUs (Intel Xeon).", "rev-vdW-DF2 search for a saddle and its ends in our DFT code, with the learned potential PET-MAD choosing the steps (124 atoms): 1,798 s on 16 vCPUs (Intel Xeon).", "r²SCAN+rVV10 single point on a slab in our DFT code, with a search for lower electronic states (119 atoms): 207 s on 16 vCPUs (AMD EPYC).", "optB88-vdW single point on a slab in our DFT code, with a search for lower electronic states (119 atoms): 61 s on 16 vCPUs (AMD EPYC).", "RPBE single point on a slab in our DFT code, with a search for lower electronic states (119 atoms): 37 s on 16 vCPUs (AMD EPYC).", "rev-vdW-DF2 single point on a slab in our DFT code, with a search for lower electronic states (124 atoms): 177 s on 32 vCPUs (AMD EPYC).", "r²SCAN+rVV10 single point on a slab in our DFT code, with a search for lower electronic states (124 atoms): 165 s on 32 vCPUs (AMD EPYC).", "optB88-vdW single point on a slab in our DFT code, with a search for lower electronic states (124 atoms): 252 s on 32 vCPUs (Intel Xeon).", "RPBE single point on a slab in our DFT code, with a search for lower electronic states (124 atoms): 184 s on 32 vCPUs (AMD EPYC).", "rev-vdW-DF2 force constants of an adsorbate by finite differences in our DFT code (124 atoms): 542 s on 16 vCPUs (AMD EPYC)."]}